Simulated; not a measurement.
{"formula": "Cu2GeS3", "space_group": "Cc", "property": "surface energy and band edges", "of": {"face": "(1 3 -1)", "terminations": ["3 S, with Cu2Ge at 0.77 Å beneath it as cut", "Cu2Ge, with 3 S at 0.77 Å beneath it as cut"]}, "method": {"name": "r²SCAN on a slab", "program": "dft"}, "notes": ["The cut breaks 5.5 Cu–S (2.28 to 2.30 Å) and 2.8 Ge–S (2.21 to 2.33 Å) bonds per nm², for the two new faces together.", "The slab's two sides differ, so its energy and stress are their means, and any pair of numbers is in the order of the terminations.", "The slab is bare and stoichiometric. A learned potential (PET-OMat) chose its cut.", "The remaining notes are on the crystal's structure and ground state.", "r²SCAN puts Cu's and Ag's filled d levels too high, so such a compound's gap is typically 0.6 to 1.1 eV too narrow, and can close."], "caution": "Some of these results are doubtful; see the notes after them.", "structure": {"cell": {"a": 6.423, "b": 11.212, "c": 6.443, "beta": 109.04}, "sites": [["Cu", "4a", 0, 0.0847, 0], ["Cu", "4a", 0.0039, 0.2523, 0.4994], ["Ge", "4a", 0.0199, 0.4125, 0.0187], ["S", "4a", 0.3793, 0.0823, 0.1329], ["S", "4a", 0.3806, 0.2471, 0.626], ["S", "4a", 0.3839, 0.4155, 0.1242]], "relaxed_in": "r²SCAN", "starting_structure": "a calculated one from the Materials Project", "slab": {"atoms": 72, "thickness_A": 18.3, "surface_cell": {"a": 7.47, "b": 9.84, "gamma": 78.9}}}, "values": {"mean_surface_energy_J_per_m2": null, "ionisation_energy_eV": null, "electron_affinity_eV": null}, "ground_state": {"method": "r²SCAN", "program": "dft", "energy_above_hull_meV_per_atom": 9, "magnetic_order": "none"}, "notes_on_the_results": {"notes": ["As cut, the slab has an electric field inside, from a polar cut or from charge that passes between its sides, and it wasn't relaxed. Another termination of this face needn't have one. Such a field tilts a slab's levels, and makes its energy depend on its thickness. So its figures are unreliable, and none is given as a value."], "on_the_method": {"known_error": "None applies, since it gives no value."}}, "run_times": {"this_property": ["The learned potential PET-OMat, screening and relaxations of candidate slabs, 5 runs (at most 128 atoms): from 33 s (1 face) to 10 min (15 faces) on 16 vCPUs (AMD EPYC), summing to 15 min.", "r²SCAN single point, 24 runs: from 22 s (24 atoms, 25 k-points, cell with vacuum) to 17 min (72 atoms, 48 k-points, cell with vacuum) on 16 vCPUs, summing to 81 min.", "r²SCAN single point, 7 runs: from 34 s (12 atoms, 150 k-points) to 63 s (12 atoms, 175 k-points) on 4 vCPUs (AMD EPYC), summing to 5.2 min.", "r²SCAN single point (120 atoms, 40 k-points, cell with vacuum): 25 min on 32 vCPUs (AMD EPYC).", "r²SCAN relaxation in a fixed cell, 6 runs (cell with vacuum): from 60 s (24 atoms, 16 k-points, 5 steps) to 7.1 min (60 atoms, 12 k-points, 5 steps) on 16 vCPUs (AMD EPYC), summing to 18 min.", "r²SCAN single point with band energies, 3 runs (bands at 20 k-points, cell with vacuum): from 1.9 min (36 atoms, 25 k-points) to 6.7 min (60 atoms, 20 k-points) on 16 vCPUs (AMD EPYC), summing to 11 min.", "r²SCAN single point with band energies, 2 runs (12 atoms, bands at 1 k-point): 12 s (80 k-points) and 30 s (100 k-points) on 4 vCPUs (AMD EPYC).", "HSE06 single point with band energies (12 atoms, 80 k-points, bands at 3 k-points): 2.2 min on 16 vCPUs (AMD EPYC).", "HSE06 single point, 3 runs (9 k-points, cell with vacuum): from 3.0 min (24 atoms) to 13 min (36 atoms) on 16 vCPUs (AMD EPYC), summing to 20 min.", "Together these used 53 vCPU-hours.", "These runs were for 8 cuts of its faces together."]}}